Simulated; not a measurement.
{"formula": "TaSn2", "space_group": "Fddd", "property": "plasma frequency and Fermi velocity", "method": {"name": "r²SCAN", "program": "The DFT code and BoltzTraP2 26.3.1", "known_error": "In our tests on 28 metals, its plasma frequencies missed the measured ones by 13% in the median and were mostly too high, most of all in the magnets Fe and FeSn, at 1.7 and 2.6 times the measured."}, "notes": ["BoltzTraP2 interpolated the bands from 903 irreducible k-points. The sums over the Fermi surface are at 300 K, without spin–orbit coupling. The plasma frequency is Drude's, unscreened. All electrons are taken to have one mean free path λ, which isn't calculated. Correlations that make electrons heavier are left out.", "The remaining notes are on the crystal's structure and ground state.", "r²SCAN puts grey tin, the reference for Sn, about 0.1 eV per atom too far below white tin, the metal (against the real difference in Mehl et al., arXiv:2010.07168). So a metal's formation energy can be about 0.1 eV too high for each Sn atom, as our fit to measured intermetallics also finds, with a wide scatter. That changes its energy above the hull only where elemental Sn is a competing phase."], "values": {"plasma_frequency_eV": 3.52, "rms_fermi_velocity_1e5_m_per_s": 4.57, "resistivity_times_mean_free_path_1e-16_ohm_m2": 19.2, "lowest_plasma_frequency_eV": 3.17, "highest_plasma_frequency_eV": 3.9, "resistivity_times_mean_free_path_along_best_axis_1e-16_ohm_m2": 15.5, "resistivity_times_mean_free_path_along_worst_axis_1e-16_ohm_m2": 24.4}, "structure": {"origin_choice": 2, "cell": {"a": 5.68, "b": 9.809, "c": 19.26}, "sites": [["Ta", "16g", 0.125, 0.125, 0.2526], ["Sn", "16f", 0.125, 0.2928, 0.125], ["Sn", "16g", 0.125, 0.125, 0.5436]], "relaxed_in": "r²SCAN", "starting_structure": "a measured one from the Crystallography Open Database"}, "ground_state": {"method": "r²SCAN", "program": "dft", "energy_above_hull_meV_per_atom": 47, "magnetic_order": "none"}, "notes_on_the_results": {"notes": ["The plasma frequency is 3.90 eV along b, 3.46 along a and 3.17 along c, with a root mean square of 3.52.", "The resistivity times λ is 15.5 × 10⁻¹⁶ Ω m² along b, 19.9 along a and 24.4 along c, with a harmonic mean of 19.2."]}, "run_times": {"this_property": ["r²SCAN single point with band energies, 7 runs (12 atoms, 189 k-points): from 10 s (bands at 147 k-points) to 97 s (bands at 903 k-points) on 16 vCPUs, summing to 4.8 min.", "BoltzTraP2, band interpolation and Boltzmann transport, 4 runs (12 atoms): from 4 s (5 bands, 60 irreducible k-points) to 13 s (6 bands, 903 irreducible k-points) on 4 vCPUs (Intel Xeon), summing to 28 s.", "Together these used 79 vCPU-minutes."]}}